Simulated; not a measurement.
{"formula": "Cu5(SeO3)4Cl2", "space_group": "P2_1/c", "property": "orbital make-up of the electronic states", "method": {"name": "r²SCAN+U (U = 3 eV on Cu), with Löwdin's projections of the states", "program": "our DFT code", "known_error": "In our tests on eleven compounds of Cr to Ni, VASP's U, which acts on other orbitals than our DFT code's, gave the d states 1 to 9 points more of the valence edge, in one made the lowest empty state another band's, and moved the d states' centre up by up to 0.4 eV and the anion's p down by up to 0.6 in the five where those were compared, while another choice of orbitals often changes a share by 10 to 60% of itself."}, "notes": ["Our DFT code projects the states on free atoms' orbitals, made orthogonal by Löwdin's method, and our own script averages over energy, so counts and shares are approximate.", "A shell's centre is the mean energy of the middle 80% of its filled states, over all its element's atoms, and its marks are the means around their 10% and 90% points. Its count includes its share of the bonds, so a formally empty shell has one too.", "What a shell has below the lowest energy that is counted, as in the 2s bands of N, O and F, is left out, so its count can be short.", "Energies are from the valence-band top, and states are counted down to −12 eV. A shell may have gaps between its marks, so its centre is a mean and needn't be a level. Weight in a distant band can pull a mark far out, and the centre too.", "The U lowers the filled states of the shell that it acts on and raises the empty ones, so these figures depend on its size.", "The shares of the highest filled and the lowest empty state are means over any states that are degenerate with them. Those within 0.3 eV can differ, since a flatter band nearby can outweigh that state.", "The rest of the states lies in shells that aren't named, such as most elements' outer s, or in no orbital, as between the atoms. Most metals' empty p shells aren't projected on, so their neighbours' counts and shares take in part of that weight.", "These states are calculated without spin–orbit coupling, which would split Se 4p.", "The remaining notes are on the crystal's structure and ground state.", "In our tests on ten oxides and oxychlorides of divalent Cu, the gap in r²SCAN with a U missed measured ones by 0.4 eV on average, and was from 1.0 too narrow to 0.4 too wide.", "r²SCAN+U can choose the wrong magnetic order, or give one to a crystal that really has none."], "caution": "The crystal's structure or ground state is in some doubt; see the notes after the results.", "values": {"filled_shells": {"Cu 3d": {"electrons_per_atom": 9.2, "centre_eV": -3.29, "lower_mark_eV": -5.3, "upper_mark_eV": -1.3}, "Se 4p": {"electrons_per_atom": 2.1, "centre_eV": -4.9, "lower_mark_eV": -6.8, "upper_mark_eV": -1.3}, "Cl 3p": {"electrons_per_atom": 5.6, "centre_eV": -2.13, "lower_mark_eV": -4.3, "upper_mark_eV": -0.7}, "O 2p": {"electrons_per_atom": 5.0, "centre_eV": -3.08, "lower_mark_eV": -6.8, "upper_mark_eV": -0.6}}, "shares_within_0.3_eV_of_the_valence_band_top_percent": {"O 2p": 62, "Cu 3d": 18, "Cl 3p": 7, "Se 4p": 6, "the rest": 8}, "shares_within_0.3_eV_of_the_conduction_band_bottom_percent": {"Cu 3d": 64, "O 2p": 20, "Cl 3p": 8, "Se 4p": 3, "the rest": 5}, "shares_of_the_highest_filled_state_percent": {"O 2p": 62, "Cu 3d": 20, "Se 4p": 7, "Cl 3p": 1, "the rest": 10}, "shares_of_the_lowest_empty_state_percent": {"Cu 3d": 62, "O 2p": 17, "Cl 3p": 15, "Se 4p": 2, "the rest": 4}}, "structure": {"cell": {"a": 10.939, "b": 8.323, "c": 7.563, "beta": 90.82}, "sites": [["Cu", "2a", 0, 0, 0], ["Cu", "4e", 0.1324, 0.1283, 0.6587], ["Cu", "4e", 0.3584, 0.5034, 0.9234], ["Se", "4e", 0.1214, 0.6867, 0.8347], ["Se", "4e", 0.3197, 0.0962, 0.0054], ["Cl", "4e", 0.4632, 0.6188, 0.1578], ["O", "4e", 0.002, 0.7335, 0.4593], ["O", "4e", 0.0223, 0.5358, 0.7607], ["O", "4e", 0.1974, 0.0339, 0.8817], ["O", "4e", 0.2, 0.5933, 0.9998], ["O", "4e", 0.2809, 0.2114, 0.5652], ["O", "4e", 0.2851, 0.511, 0.689]], "relaxed_in": "r²SCAN+U (U = 3 eV on Cu)", "starting_structure": "a measured one from the Crystallography Open Database"}, "ground_state": {"method": "r²SCAN+U", "program": "our DFT code", "energy_above_hull_meV_per_atom": 0, "magnetic_order": "antiferromagnetic"}, "notes_on_the_results": {"notes": ["The remaining notes are on the crystal's structure and ground state.", "The electrons with a U may settle in several states, and this is the lowest that a search found in this cell."]}, "run_times": {"this_property": ["Our DFT code, r²SCAN+U single point with density of states (46 atoms, 36 k-points, 280-point k-mesh for the density of states, spin-polarised): 11 min on 16 vCPUs (Intel Xeon)."]}}